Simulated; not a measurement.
{"series": "Atoms on a site of Mo, beside F on a site of S, in monolayer MoS₂", "what_changes": "what is put in", "about": "These values are gathered from the members' own records, and the series may have further members that aren't given here. A pair of members is compared in the methods that have both. The methods disagree on it if two put it in opposite orders, each by more than any stated margin, and it's otherwise too close to tell if one is within that margin. Signs are counted likewise. A percentage is null where the mean size is within the margin. Agreement between methods doesn't show that they're right.", "quantities": [{"quantity": "the neutral defect's formation energy, with every element from its own phase, in eV", "methods_and_checks": ["Plane-wave DFT, of single defects or pairs in free-standing monolayers, in cells of 72 to 252 sites at Γ, with no spin–orbit coupling. Each charge's lowest shape and spin was searched for, and charged cells are corrected to a lone defect. HSE06, r²SCAN+rVV10 and rev-vdW-DF2 are relaxed on their own lattices. The screened hybrid, whose exact exchange follows the sheet's screening, is a single point on HSE06's structure. X_Y is X on a site of Y, v a vacancy, ad an adatom and i an interstitial. The levels missed their lab check, by about 15% of the gap against 12 that were measured on substrates, and ordered those no better than chance. HSE06's type of doping was right in 24 of 26 cases. No formation energy was checked against a measurement."], "members": [{"member": "V_Mo–F_S", "note": "Its reservoir is a metal that HSE06 suits poorly.", "HSE06": -1.7, "r²SCAN+rVV10": -1.99, "rev-vdW-DF2": -1.71}, {"member": "Nb_Mo–F_S", "HSE06": -2.41, "r²SCAN+rVV10": -2.67, "rev-vdW-DF2": -2.3}, {"member": "Re_Mo–F_S", "note": "Its reservoir is a metal that HSE06 suits poorly.", "HSE06": 0.81, "r²SCAN+rVV10": 0.61, "rev-vdW-DF2": 0.7}], "agreement": {"margin": 0.1, "all methods": {"on_each_member's_sign": {"agree": 3, "disagree": 0}, "on_each_pair's_order": {"agree": 3, "disagree": 0}}, "r²SCAN+rVV10 against HSE06": {"on_each_member's_sign": {"agree": 3, "disagree": 0}, "on_each_pair's_order": {"agree": 3, "disagree": 0}, "mean_difference": -0.25, "mean_absolute_difference_as_percent_of_the_mean_size": 15.2, "mean_absolute_difference_in_changes_between_members_as_percent_of_their_mean_size": 2.8}, "rev-vdW-DF2 against HSE06": {"on_each_member's_sign": {"agree": 3, "disagree": 0}, "on_each_pair's_order": {"agree": 3, "disagree": 0}, "mean_difference": -0.00333, "mean_absolute_difference_as_percent_of_the_mean_size": 4.7, "mean_absolute_difference_in_changes_between_members_as_percent_of_their_mean_size": 6.8}}}, {"quantity": "the (+1/0) level, in eV above the middle of each method's own gap", "methods_and_checks": ["Plane-wave DFT, of single defects or pairs in free-standing monolayers, in cells of 72 to 252 sites at Γ, with no spin–orbit coupling. Each charge's lowest shape and spin was searched for, and charged cells are corrected to a lone defect. HSE06, r²SCAN+rVV10 and rev-vdW-DF2 are relaxed on their own lattices. The screened hybrid, whose exact exchange follows the sheet's screening, is a single point on HSE06's structure. X_Y is X on a site of Y, v a vacancy, ad an adatom and i an interstitial. The levels missed their lab check, by about 15% of the gap against 12 that were measured on substrates, and ordered those no better than chance. HSE06's type of doping was right in 24 of 26 cases. No formation energy was checked against a measurement."], "members": [{"member": "V_Mo–F_S", "note": "HSE06's gap is 2.22 eV.", "HSE06": -1.19, "screened hybrid": -1.19, "r²SCAN+rVV10": -1.12, "rev-vdW-DF2": -1.15}, {"member": "Nb_Mo–F_S", "note": "HSE06's gap is 2.22 eV.", "HSE06": -1.3, "screened hybrid": -1.26}, {"member": "Re_Mo–F_S", "note": "HSE06's gap is 2.22 eV.", "HSE06": -0.23, "screened hybrid": -0.19, "r²SCAN+rVV10": -0.22, "rev-vdW-DF2": -0.35}], "agreement": {"margin": 0.1, "all methods": {"on_each_member's_sign": {"agree": 3, "disagree": 0}, "on_each_pair's_order": {"agree": 2, "disagree": 0, "too_close_to_tell": 1}}, "screened hybrid against HSE06": {"on_each_member's_sign": {"agree": 3, "disagree": 0}, "on_each_pair's_order": {"agree": 2, "disagree": 0, "too_close_to_tell": 1}, "mean_difference": 0.0267, "mean_absolute_difference_as_percent_of_the_mean_size": 2.9, "mean_absolute_difference_in_changes_between_members_as_percent_of_their_mean_size": 3.7}, "r²SCAN+rVV10 against HSE06": {"on_each_member's_sign": {"agree": 2, "disagree": 0}, "on_each_pair's_order": {"agree": 1, "disagree": 0}, "mean_difference": 0.04, "mean_absolute_difference_as_percent_of_the_mean_size": 5.6, "mean_absolute_difference_in_changes_between_members_as_percent_of_their_mean_size": 6.2}, "rev-vdW-DF2 against HSE06": {"on_each_member's_sign": {"agree": 2, "disagree": 0}, "on_each_pair's_order": {"agree": 1, "disagree": 0}, "mean_difference": -0.04, "mean_absolute_difference_as_percent_of_the_mean_size": 11.3, "mean_absolute_difference_in_changes_between_members_as_percent_of_their_mean_size": 16.7}}}, {"quantity": "the (0/-1) level, in eV above the middle of each method's own gap", "methods_and_checks": ["Plane-wave DFT, of single defects or pairs in free-standing monolayers, in cells of 72 to 252 sites at Γ, with no spin–orbit coupling. Each charge's lowest shape and spin was searched for, and charged cells are corrected to a lone defect. HSE06, r²SCAN+rVV10 and rev-vdW-DF2 are relaxed on their own lattices. The screened hybrid, whose exact exchange follows the sheet's screening, is a single point on HSE06's structure. X_Y is X on a site of Y, v a vacancy, ad an adatom and i an interstitial. The levels missed their lab check, by about 15% of the gap against 12 that were measured on substrates, and ordered those no better than chance. HSE06's type of doping was right in 24 of 26 cases. No formation energy was checked against a measurement."], "members": [{"member": "V_Mo–F_S", "note": "HSE06's gap is 2.22 eV.", "HSE06": 0.68, "screened hybrid": 0.89, "r²SCAN+rVV10": 0.92, "rev-vdW-DF2": 1.06}, {"member": "Nb_Mo–F_S", "note": "HSE06's gap is 2.22 eV.", "HSE06": 0.92, "screened hybrid": 0.98, "r²SCAN+rVV10": 0.95, "rev-vdW-DF2": 0.98}, {"member": "Re_Mo–F_S", "note": "HSE06's gap is 2.22 eV.", "HSE06": 1.26, "screened hybrid": 1.29}], "agreement": {"margin": 0.1, "all methods": {"on_each_member's_sign": {"agree": 3, "disagree": 0}, "on_each_pair's_order": {"agree": 2, "disagree": 0, "too_close_to_tell": 1}}, "screened hybrid against HSE06": {"on_each_member's_sign": {"agree": 3, "disagree": 0}, "on_each_pair's_order": {"agree": 2, "disagree": 0, "too_close_to_tell": 1}, "mean_difference": 0.1, "mean_absolute_difference_as_percent_of_the_mean_size": 10.5, "mean_absolute_difference_in_changes_between_members_as_percent_of_their_mean_size": 31.0}, "r²SCAN+rVV10 against HSE06": {"on_each_member's_sign": {"agree": 2, "disagree": 0}, "on_each_pair's_order": {"agree": 0, "disagree": 0, "too_close_to_tell": 1}, "mean_difference": 0.135, "mean_absolute_difference_as_percent_of_the_mean_size": 16.9, "mean_absolute_difference_in_changes_between_members_as_percent_of_their_mean_size": 87.5}, "rev-vdW-DF2 against HSE06": {"on_each_member's_sign": {"agree": 2, "disagree": 0}, "on_each_pair's_order": {"agree": 0, "disagree": 0, "too_close_to_tell": 1}, "mean_difference": 0.22, "mean_absolute_difference_as_percent_of_the_mean_size": 27.5, "mean_absolute_difference_in_changes_between_members_as_percent_of_their_mean_size": 133.3}}}]}